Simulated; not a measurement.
{"formula": "AcAlH6", "space_group": "R-3m", "property": "spin–orbit splittings at the band edges", "method": {"name": "r²SCAN with spin–orbit coupling", "program": "dft", "known_error": "In our tests on 11 semiconductors with no atom heavier than tellurium, r²SCAN's split-off energies were typically 5% under the measured ones (in Carrier and Wei, arXiv:cond-mat/0403409), while its gaps are usually too narrow, and its spin splittings have had only one test against measurement (Sakano et al., arXiv:1205.3005)."}, "notes": ["The bands, and so the gap, were made self-consistent with spin–orbit coupling, with no atom moved.", "The crystal has an inversion, which with time reversal keeps every level twofold, so no band's spins are split.", "Coordinates of k are in the reciprocal axes of the conventional cell.", "The remaining notes are on the crystal's structure and ground state.", "The gap in r²SCAN is typically 20 to 30% too narrow, by our tests."], "structure": {"cell": {"a": 6.71, "c": 6.504}, "sites": [["Ac", "3a", 0, 0, 0], ["Al", "3b", 0, 0, 0.5], ["H", "18h", 0.1154, 0.8846, 0.6676]], "relaxed_in": "r²SCAN", "starting_structure": "a calculated one, made by putting other elements into a structure from the Materials Project or the Crystallography Open Database and relaxing it with the learned potential PET-OMat"}, "values": {"r²SCAN_gap_without_the_coupling_eV": 3.11, "r²SCAN_gap_with_the_coupling_eV": 3.11, "valence_top_at": "zone-boundary point k = (0.5, 0, 0.5)", "conduction_bottom_at": "Γ", "valence_spin_splitting_meV": 0, "valence_spin_splitting_coefficient_α_eV_Å": 0, "conduction_spin_splitting_meV": 0, "conduction_spin_splitting_coefficient_α_eV_Å": 0}, "ground_state": {"method": "r²SCAN", "program": "dft", "energy_above_hull_meV_per_atom": 0, "magnetic_order": "none"}, "notes_on_the_results": {"notes": ["Without the coupling, neither edge is a threefold level that lies clear of the other bands, so no split-off energy is given."]}, "run_times": {"this_property": ["r²SCAN+SOC single point with band energies (8 atoms, 5×5×5 k-mesh, with a search for the band edges over many further k-points): 17 s on 16 vCPUs (Intel Xeon)."]}}